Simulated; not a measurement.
{"formula": "Rb2Hg3Te4", "space_group": "Pbcn", "property": "core-level shift in X-ray photoemission", "of": {"line": "Te 3d", "reference": "NiTe₂, in space group 164"}, "method": {"name": "r²SCAN without spin–orbit coupling, with a core electron taken out of one atom in a supercell of 72 atoms, and the valence electrons relaxed (ΔSCF). Our own script subtracts the reference crystal's result", "program": "VASP 6.6.1, with our DFT code and pydefect 0.10.1 for a charged supercell's images", "known_error": "In our tests on 31 lines of mostly covalent crystals with a gap and no oxygen or halogen, it missed the measured shifts by 0.3 eV on average, usually too high, and by about 0.9 in diamond, AlN and ZnS, while in ionic oxides most shifts were about 1 eV too high."}, "notes": ["The hole leaves the supercell charged. The screening part includes a correction of +0.20 eV for its periodic images, with the electrons' permittivity of 6.5 to 8.6 that our DFT code gives in r²SCAN.", "Counted from the valence band's top, as the known error's measurements of such crystals are too, a shift tells as much of that top as of the atom's charge. Counted from the Fermi level, as most spectra are, the line would lie higher by up to that top's real distance from the conduction band. The top is r²SCAN's, whose error differs between kinds of state, so a small shift between two crystals with unlike tops may be the functional's.", "If the valence band's top is mainly of the p states of Te, spin–orbit coupling would raise it, and the shift with it, by tenths of an eV.", "The sites of Te are numbered as the structure lists them, and a value without a site is the mean over its atoms.", "A positive shift is a higher binding energy than the reference's. The initial-state part is from the level's depth in the ground state, and the screening part is positive where the hole is screened less well than in the reference. Satellites, vibrations and surfaces are left out.", "The level's depth is from the crystal's own cell, and the screening part from two runs of the supercell with the same settings, with the hole and without. There the hole's atom is a species of its own, and the others may have softer PAW files.", "The reference was calculated at its measured structure.", "The remaining notes are on the crystal's structure and ground state.", "The gap in r²SCAN+rVV10 is typically 20 to 30% too narrow, by our tests.", "With spin–orbit coupling a gap in r²SCAN+rVV10 is usually too narrow, so it needn't be nearer the real one than the gap without."], "caution": "The crystal's structure or ground state is in some doubt; see the notes after the results.", "values": {"binding_energy_from_the_valence_band_top_eV": 571.78, "binding_energy_shift_eV": -0.84, "initial_state_part_eV": -1.6, "screening_part_eV": 0.76, "binding_energy_from_the_valence_band_top_by_site_eV": {"Te1": 571.68, "Te2": 571.89}, "binding_energy_shift_by_site_eV": {"Te1": -0.94, "Te2": -0.73}, "initial_state_part_by_site_eV": {"Te1": -1.76, "Te2": -1.44}, "screening_part_by_site_eV": {"Te1": 0.81, "Te2": 0.7}, "counted_from": "the valence band's top", "reference_counted_from": "the Fermi level"}, "structure": {"cell": {"a": 12.15, "b": 7.313, "c": 14.435}, "sites": [["Rb", "8d", 0.1341, 0.1581, 0.0444], ["Hg", "4c", 0, 0.3958, 0.25], ["Hg", "8d", 0.1548, 0.1598, 0.7519], ["Te", "8d", 0.0762, 0.3602, 0.6085], ["Te", "8d", 0.1554, 0.1652, 0.3439]], "relaxed_in": "r²SCAN+rVV10", "starting_structure": "a calculated one from the Materials Project"}, "ground_state": {"method": "r²SCAN+rVV10", "program": "our DFT code", "energy_above_hull_meV_per_atom": 0, "magnetic_order": "none"}, "notes_on_the_results": {"notes": ["The remaining notes are on the crystal's structure and ground state.", "The ground state's band edges weren't searched for again with spin–orbit coupling, so its gap with that may be too wide."]}, "run_times": {"this_property": ["Our DFT code, r²SCAN DFPT permittivity and Born charges with their ground state (36 atoms, 16 k-points, 45-point k-mesh for the density and further k-points of its own for the field's response): 7.7 min on 16 vCPUs (Intel Xeon).", "pydefect, image-charge correction: 2 s on 4 vCPUs (AMD EPYC).", "Its runs, timed or not, include those on its reference."]}}